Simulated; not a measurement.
{"formula": "BaAu", "space_group": "Pm-3m", "property": "orbital make-up of the electronic states", "method": {"name": "r²SCAN, with Löwdin's projections of the states", "program": "our DFT code", "known_error": "In our tests on 61 crystals, our DFT code and VASP agreed within 0.05 eV on a centre and 1 point on a share nine times in ten, but another choice of orbitals often changes a share by 10 to 60% of itself, and typically moves a centre by 0.1 eV, or by 0.3 for an early metal's d and 0.7 for a metal's p."}, "notes": ["Our DFT code projects the states on free atoms' orbitals, made orthogonal by Löwdin's method, and our own script averages over energy, so counts and shares are approximate.", "A shell's centre is the mean energy of the middle 80% of its filled states, over all its element's atoms, and its marks are the means around their 10% and 90% points. Its count includes its share of the bonds, so a formally empty shell has one too.", "Energies are from the Fermi level, and states are counted down to −12 eV, or −17 for Ba 5p. A shell may have gaps between its marks, so its centre is a mean and needn't be a level. Weight in a distant band can pull a mark far out, and the centre too.", "Densities of states are of both spins, and are converged to about 5%, except beside narrow peaks and in dips. Those at the Fermi level are averaged over about 0.1 eV, so beside a steep edge they take in its tail.", "The rest of the states lies in shells that aren't named, such as most elements' outer s, or in no orbital, as between the atoms. Most metals' empty p shells aren't projected on, so their neighbours' counts and shares take in part of that weight.", "The empty d shell of Ba is projected on for the shares, and not for the counts.", "The d shell of Ba is wide enough to take in part of the neighbours' states, so its weight at the Fermi level can be too high.", "These states are calculated without spin–orbit coupling, which would split Au 5d and Ba 5p."], "structure": {"cell": {"a": 3.989}, "sites": [["Ba", "1a", 0, 0, 0], ["Au", "1b", 0.5, 0.5, 0.5]], "relaxed_in": "r²SCAN", "starting_structure": "a calculated one from the Alexandria database"}, "values": {"filled_shells": {"Ba 5p": {"electrons_per_atom": 6.0, "centre_eV": -14.36, "lower_mark_eV": -14.7, "upper_mark_eV": -14.0}, "Au 5d": {"electrons_per_atom": 9.9, "centre_eV": -4.58, "lower_mark_eV": -4.9, "upper_mark_eV": -4.2}}, "states_at_the_fermi_level_per_eV_per_atom": 0.81, "mean_states_per_eV_per_atom_in_ranges_from_the_fermi_level": {"−1.5 to 0 eV": 0.33, "−0.3 to 0 eV": 0.73, "0 to 0.3 eV": 0.92, "0 to 1.5 eV": 0.92}, "shares_at_the_fermi_level_percent": {"Ba 5d": 65, "Au 5d": 3, "the rest": 32}, "states_at_the_fermi_level_per_eV_per_atom_of_its_element": {"Ba 5d": 1.05, "Au 5d": 0.054}}, "ground_state": {"method": "r²SCAN", "program": "our DFT code", "energy_above_hull_meV_per_atom": 27, "magnetic_order": "none"}, "notes_on_the_results": {"notes": ["Within 1.5 eV of the Fermi level the density of states, per eV and atom and averaged over about 0.1 eV, is highest (1.84) at +1.40 eV. Within 1.5 eV of the Fermi level it is lowest (0.023) at the lower end of that range.", "The remaining notes are on the crystal's structure and ground state.", "The crystal lies 27 meV per atom above another structure of this formula, a measured one (COD 1510584) in space group Pnma."]}, "run_times": {"this_property": ["Our DFT code, r²SCAN single point with density of states, 2 runs (2 atoms, 9×9×9 k-mesh, 17×17×17 k-mesh for the density of states): 7 to 9 s each on 4 vCPUs (Intel Xeon).", "Of these, the runs added for the analysis of the shells (methods run: r²SCAN) used 36 vCPU-seconds.", "Of these, the runs added for the analysis of the Fermi level (methods run: r²SCAN) used 28 vCPU-seconds.", "A calculation may also rest on runs that weren't added for it."]}}